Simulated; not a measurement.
{"formula": "BaPt2In5", "space_group": "Immm", "property": "plasma frequency and Fermi velocity", "method": {"name": "r²SCAN", "program": "The DFT code and BoltzTraP2 26.3.1", "known_error": "In our tests on 28 metals, its plasma frequencies missed the measured ones by 13% in the median and were mostly too high, most of all in the magnets Fe and FeSn, at 1.7 and 2.6 times the measured."}, "notes": ["BoltzTraP2 interpolated the bands from 188 irreducible k-points. The sums over the Fermi surface are at 300 K, without spin–orbit coupling. The plasma frequency is Drude's, unscreened. All electrons are taken to have one mean free path λ, which isn't calculated. Correlations that make electrons heavier are left out."], "structure": {"cell": {"a": 4.461, "b": 7.974, "c": 11.002}, "sites": [["Ba", "2a", 0, 0, 0], ["Pt", "4j", 0.5, 0, 0.2623], ["In", "2d", 0.5, 0, 0.5], ["In", "8l", 0, 0.1946, 0.3445]], "relaxed_in": "r²SCAN", "starting_structure": "a calculated one from the Alexandria database"}, "values": {"plasma_frequency_eV": 4.44, "rms_fermi_velocity_1e5_m_per_s": 8.36, "resistivity_times_mean_free_path_1e-16_ohm_m2": 22.3, "lowest_plasma_frequency_eV": 3.78, "highest_plasma_frequency_eV": 5.04, "resistivity_times_mean_free_path_along_best_axis_1e-16_ohm_m2": 17.4, "resistivity_times_mean_free_path_along_worst_axis_1e-16_ohm_m2": 29.6}, "ground_state": {"method": "r²SCAN", "program": "dft", "energy_above_hull_meV_per_atom": 0, "magnetic_order": "none"}, "notes_on_the_results": {"notes": ["The plasma frequency is 5.04 eV along a, 4.42 along c and 3.78 along b, with a root mean square of 4.44.", "The resistivity times λ is 17.4 × 10⁻¹⁶ Ω m² along a, 23.2 along c and 29.6 along b, with a harmonic mean of 22.3."]}, "run_times": {"this_property": ["r²SCAN single point with band energies (8 atoms, 288 k-points, bands at 78 k-points): 31 s on 4 vCPUs (Intel Xeon).", "r²SCAN single point with band energies, 2 runs (8 atoms, 288 k-points): 12 s (bands at 188 k-points) and 24 s (bands at 320 k-points) on 16 vCPUs (Intel Xeon).", "BoltzTraP2, band interpolation and Boltzmann transport, 2 runs (8 atoms, 4 bands): 7 s (78 irreducible k-points) and 7 s (188 irreducible k-points) on 4 vCPUs (Intel Xeon).", "Together these used 13 vCPU-minutes."]}}